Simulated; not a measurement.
{"formula": "Na8BaSr3", "space_group": "P3m1", "property": "orbital make-up of the electronic states", "method": {"name": "r²SCAN, with Löwdin's projections of the states", "program": "our DFT code", "known_error": "In our tests on 61 crystals, our DFT code and VASP agreed within 0.05 eV on a centre and 1 point on a share nine times in ten, but another choice of orbitals often changes a share by 10 to 60% of itself, and typically moves a centre by 0.1 eV, or by 0.3 for an early metal's d and 0.7 for a metal's p."}, "notes": ["Our DFT code projects the states on free atoms' orbitals, made orthogonal by Löwdin's method, and our own script averages over energy, so counts and shares are approximate.", "A shell's centre is the mean energy of the middle 80% of its filled states, over all its element's atoms, and its marks are the means around their 10% and 90% points. Its count includes its share of the bonds, so a formally empty shell has one too.", "Energies are from the Fermi level, and states are counted down to −17 eV. A shell may have gaps between its marks, so its centre is a mean and needn't be a level. Weight in a distant band can pull a mark far out, and the centre too.", "Densities of states are of both spins, and are converged to about 5%, except beside narrow peaks and in dips. Those at the Fermi level are averaged over about 0.1 eV, so beside a steep edge they take in its tail.", "The empty d shells of Ba and Sr are projected on for the shares, and not for the counts.", "The d shells of Ba and Sr are wide enough to take in part of the neighbours' states, so their weight at the Fermi level can be too high.", "These states are calculated without spin–orbit coupling, which would split Ba 5p."], "caution": "Some of these results are doubtful; see the notes after them.", "structure": {"cell": {"a": 7.234, "c": 11.762}, "sites": [["Na", "1a", 0, 0, 0], ["Na", "1a", 0, 0, 0.4999], ["Na", "3d", 0.1693, 0.8307, 0.2483], ["Na", "3d", 0.8295, 0.1705, 0.7542], ["Ba", "1b", "1/3", "2/3", 0.5647], ["Sr", "1b", "1/3", "2/3", 0.9424], ["Sr", "1c", "2/3", "1/3", 0.0638], ["Sr", "1c", "2/3", "1/3", 0.4336]], "relaxed_in": "r²SCAN", "starting_structure": "a calculated one from the Alexandria database"}, "values": {"filled_shells": {"Ba 5p": {"electrons_per_atom": 6.0, "centre_eV": -15.0, "lower_mark_eV": -15.0, "upper_mark_eV": -15.0}}, "states_at_the_fermi_level_per_eV_per_atom": 0.72, "mean_states_per_eV_per_atom_in_ranges_from_the_fermi_level": {"−1.5 to 0 eV": 0.55, "−0.3 to 0 eV": 0.69, "0 to 0.3 eV": 0.76, "0 to 1.5 eV": 1.12}, "shares_at_the_fermi_level_percent": {"Sr 4d": 32, "Ba 5d": 17, "the rest": 50}, "states_at_the_fermi_level_per_eV_per_atom_of_its_element": {"Ba 5d": 1.5, "Sr 4d": 0.94}}, "ground_state": {"method": "r²SCAN", "program": "our DFT code", "energy_above_hull_meV_per_atom": 1, "magnetic_order": "none"}, "notes_on_the_results": {"notes": ["Within 1.5 eV of the Fermi level the density of states, per eV and atom and averaged over about 0.1 eV, is highest (1.56) at +1.10 eV. Within 1.5 eV of the Fermi level it is lowest (0.42) at the lower end of that range.", "The rest of the states lies in shells that aren't named, such as most elements' outer s, or in no orbital, as between the atoms. At the Fermi level it is so large that the named shells are a poor description. Most metals' empty p shells aren't projected on, so their neighbours' counts and shares take in part of that weight."]}, "run_times": {"this_property": ["Our DFT code, r²SCAN single point with density of states, 2 runs (12 atoms, 108 k-points, 726-point k-mesh for the density of states): 23 to 61 s each on 16 vCPUs.", "Of these, the runs added for the analysis of the shells (methods run: r²SCAN) used 6.1 vCPU-minutes.", "Of these, the runs added for the analysis of the Fermi level (methods run: r²SCAN) used 16 vCPU-minutes.", "A calculation may also rest on runs that weren't added for it."]}}